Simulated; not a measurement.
{"material": "ZrO2 with Co on 6.25% of the cation sites and compensating vacancies on 3.12% of the O sites, stress-free", "series": ["ZrO2 with 2 X on cation sites and 2 anion vacancies, in a cell of 32 formula units, stress-free: the element X changes", "Fluorite oxides with 2 Co on cation sites and 2 anion vacancies, in a cell of 32 formula units, stress-free: the host changes", "ZrO2 with n Co on cation sites and n anion vacancies, in a cell of 32 formula units, stress-free: the number n changes"], "method": "Plane-wave PAW DFT in our DFT code, with static nuclei, in a neutral periodic cell of 32 formula units, Zr30Co2O62. Structures were searched with the learned potential PET-MAD, which also proposed the steps, and relaxed on r²SCAN+rVV10's forces at the k-point (¼, ¼, ¼). Values in r²SCAN, PBEsol and LDA are each relaxed again in that functional, on its own lattice, and HSE06's are single points on the r²SCAN+rVV10 structures. Energies, gaps and charges are taken on four k-points that include Γ, after a search for lower electronic states, which also tries spin in the main method, and in the others if the gap is narrow. A gap is between the last filled and the first empty level there, a defect's included. The smooth cutoff is centred at 570 eV, or 510 eV in HSE06. The cell's edges are free and its angles held, but for the monoclinic phase's own. The polar phase's long axis is a, its polar and spacer layers alternate along b, and its polar axis is c. Space groups are those of the pure oxides. Each phase was tested for a plateau by relaxing its atoms further, towards 0.001 eV/Å, and then its cell if they moved, and any fall of over 0.5 meV per formula unit was kept. The cations are in one fixed quasi-random arrangement. The moments of Co start high and parallel, and there is no Hubbard U. The search for lower states seldom changes that order, though opposed moments can lie lower, and by unlike amounts in different structures. Coordinations are Hoppe's effective ones, with their weighted bond lengths. PET-MAD tried each compensating vacancy or guest anion on each site in turn, separately in each stress-free phase. With several such vacancies that reaches only a few of their arrangements, so a phase's lowest one may lie several to tens of meV per formula unit under the one that is given. The search for the tetragonal phase leans against forms in which Hf and Zr lose their eighth bond, and of two searches for a sevenfold phase, one that keeps it whole is preferred to one that half collapses. Two cells' levels are lined up by the mean electrostatic potential at their O atoms. There is no vibrational, surface or interface energy.", "known_errors": ["The checks against measurements give mean differences, for r²SCAN+rVV10 unless another method is named. Our marks were set beforehand. A value's is in brackets, and changes between compositions or stresses have to be within 50% of their size, with 80% going the right way.", "The polar phase's lattice constants, against measured ones of HfO2 with Ce, Y or Zr and of ZrO2: 0.6% off on 16 values (mark 1%). This met our marks.", "The HSE06 gap, against a film of Hf0.5Zr0.5O2: 6% too high on 1 value (mark 10%). This met our marks.", "The tetragonal phase's energy over the monoclinic's at 0 K, against the heats of that change in hot HfO2 and ZrO2: 28% too high on 2 values (mark 30%); the change is 98% off. This missed our marks.", "Whether the dopants with which one lab found a high remanent polarisation (Y, La, Sr, Ba, Nd, Sm and Er) favour polar over monoclinic HfO2, at 6.25%, more than those with a low one (Al, Ga, In, Mg, Co and Ni): 42 of 42 pairs go the right way. This met our marks. The order within either group wasn't tested.", "Which way HfO2's phases move with more Y, Sr, Ba, Mg or Ce, against experiment: 5 of 6 go the right way. This met our marks. The wrong one is Mg's.", "Other dopants weren't checked, nor the effects of vacancies or strain.", "VASP's r²SCAN+rVV10 differs by 6% on 23 energies (of 36 meV per formula unit on average).", "In undoped crystals, on 33 energies (of 47 meV per formula unit on average), the differences from the RPA are 6% for r²SCAN+rVV10, 33% for r²SCAN, 13% for PBEsol, 35% for LDA and 50% for HSE06.", "A doped cell's stress-free phases are searched twice, the second time harder. So a lower form may remain.", "Another quasi-random arrangement of the dopants changed 84 energies between phases by 24% on average, and 28 meV per formula unit at most."], "energy_over_the_polar_phase_meV_per_formula_unit": {"monoclinic (P2₁/c)": {"r²SCAN+rVV10": -39.7, "r²SCAN": -54.2, "PBEsol": -56.3, "LDA": -44.9, "HSE06": -66.5, "methods_agree_on_the_sign": "yes"}, "antipolar orthorhombic (Pbca)": {"r²SCAN+rVV10": -10.3, "r²SCAN": -6.3, "PBEsol": -7.5, "LDA": -9.8, "HSE06": -3.8, "methods_agree_on_the_sign": "yes"}, "tetragonal (P4₂/nmc)": {"r²SCAN+rVV10": -17.3, "r²SCAN": -10.9, "PBEsol": -14.7, "LDA": -32.4, "HSE06": -10.3, "methods_agree_on_the_sign": "yes"}}, "lowest_of_these": {"r²SCAN+rVV10": "monoclinic", "r²SCAN": "monoclinic", "PBEsol": "monoclinic", "LDA": "monoclinic", "HSE06": "monoclinic"}, "r²SCAN+rVV10_over_the_polar_phase_in_two_other_quasi_random_arrangements_searched_once_meV_per_formula_unit": [{"monoclinic": -23.7, "antipolar": -16.6, "tetragonal": -7.4}, {"monoclinic": -25.6, "antipolar": -0.4, "tetragonal": -11.0}], "changes": {"from": "ZrO2, stress-free", "the monoclinic (P2₁/c) phase's energy over the polar phase's, in meV per formula unit": {"r²SCAN+rVV10": -5.5, "r²SCAN": -3.8, "PBEsol": -3.6, "LDA": -5.4, "HSE06": -3.8, "methods_agree_on_the_sign": "yes"}, "the antipolar orthorhombic (Pbca) phase's energy over the polar phase's, in meV per formula unit": {"r²SCAN+rVV10": 3.5, "r²SCAN": 3.7, "PBEsol": 3.7, "LDA": 3.4, "HSE06": 3.6, "methods_agree_on_the_sign": "yes"}, "the tetragonal (P4₂/nmc) phase's energy over the polar phase's, in meV per formula unit": {"r²SCAN+rVV10": -44.1, "r²SCAN": -41.3, "PBEsol": -40.7, "LDA": -42.5, "HSE06": -42.0, "methods_agree_on_the_sign": "yes"}, "the polar phase's gap, in eV": {"r²SCAN+rVV10": -2.36, "r²SCAN": -2.3, "PBEsol": -3.23, "LDA": -3.65, "HSE06": -1.32, "methods_agree_on_the_sign": "yes"}, "the polar phase's last filled and first empty levels, in eV": {"HSE06": [0.75, -0.57]}}, "phases": {"polar orthorhombic (Pca2₁)": {"search": "PET-MAD relaxed 227 starts, of which 187 kept this phase, and r²SCAN+rVV10 refined 18.", "r²SCAN+rVV10": {"a_b_c_A": [5.251, 5.055, 5.103], "volume_per_cation_site_A3": 33.87, "by_element": {"Co": {"coordination": 5.4, "bond_A": 2.11, "bader_charge_e": 1.36}, "Zr": {"coordination": 6.6, "bond_A": 2.138, "bader_charge_e": 2.68}, "O": {"coordination": 3.4, "bond_A": 2.136, "bader_charge_e": -1.34}}, "mean_anion_shifts_from_fluorite_A": {"tetragonal_along_a": 0.339, "polar_along_c": 0.259, "antipolar_along_c": 0.26}, "moment_muB": 6.0, "rms_shift_from_the_pure_phase_A": 0.11}, "r²SCAN": {"a_b_c_A": [5.269, 5.067, 5.117]}, "PBEsol": {"a_b_c_A": [5.24, 5.045, 5.089]}, "LDA": {"a_b_c_A": [5.193, 5.009, 5.049]}, "gap_eV": {"r²SCAN+rVV10": 2.04, "r²SCAN": 2.1, "PBEsol": 0.64, "LDA": 0.25, "HSE06": 4.2}, "lowest_sites_found": [{"what": "anion vacancy", "bonded_sites": ["Co", "Zr", "Zr"], "nearest_dopant_A": 2.0, "nearest_vacancy_A": 7.0}, {"what": "anion vacancy", "bonded_sites": ["Co", "Zr", "Zr"], "nearest_dopant_A": 2.0, "nearest_vacancy_A": 7.0}]}, "monoclinic (P2₁/c)": {"search": "PET-MAD relaxed 171 starts, of which 171 kept this phase, and r²SCAN+rVV10 refined 17.", "r²SCAN+rVV10": {"a_b_c_A": [5.301, 5.141, 5.201], "angles_deg": [90.0, 90.0, 99.5], "volume_per_cation_site_A3": 34.95, "by_element": {"Co": {"coordination": 5.5, "bond_A": 2.113, "bader_charge_e": 1.36}, "Zr": {"coordination": 6.6, "bond_A": 2.134, "bader_charge_e": 2.68}, "O": {"coordination": 3.4, "bond_A": 2.135, "bader_charge_e": -1.34}}, "moment_muB": 6.0}, "r²SCAN": {"a_b_c_A": [5.327, 5.162, 5.203], "angles_deg": [90.0, 90.0, 99.7]}, "PBEsol": {"a_b_c_A": [5.298, 5.138, 5.185], "angles_deg": [90.0, 90.0, 100.0]}, "LDA": {"a_b_c_A": [5.248, 5.096, 5.15], "angles_deg": [90.0, 90.0, 99.9]}, "gap_eV": {"r²SCAN+rVV10": 2.12, "r²SCAN": 2.17, "PBEsol": 0.85, "LDA": 0.48, "HSE06": 4.34}, "last_filled_and_first_empty_levels'_shifts_from_the_polar_phase_eV": {"HSE06": [0.02, 0.16]}, "lowest_sites_found": [{"what": "anion vacancy", "bonded_sites": ["Co", "Zr", "Zr"], "nearest_dopant_A": 2.1, "nearest_vacancy_A": 7.5}, {"what": "anion vacancy", "bonded_sites": ["Co", "Zr", "Zr"], "nearest_dopant_A": 2.1, "nearest_vacancy_A": 7.5}]}, "antipolar orthorhombic (Pbca)": {"search": "PET-MAD relaxed 171 starts, of which 171 kept this phase, and r²SCAN+rVV10 refined 14.", "r²SCAN+rVV10": {"a_b_c_A": [5.246, 5.022, 5.101], "volume_per_cation_site_A3": 33.6, "by_element": {"Co": {"coordination": 5.7, "bond_A": 2.135, "bader_charge_e": 1.36}, "Zr": {"coordination": 6.7, "bond_A": 2.141, "bader_charge_e": 2.68}, "O": {"coordination": 3.4, "bond_A": 2.14, "bader_charge_e": -1.34}}, "moment_muB": 6.0}, "r²SCAN": {"a_b_c_A": [5.255, 5.036, 5.116]}, "PBEsol": {"a_b_c_A": [5.233, 5.011, 5.088]}, "LDA": {"a_b_c_A": [5.194, 4.974, 5.045]}, "gap_eV": {"r²SCAN+rVV10": 2.0, "r²SCAN": 2.06, "PBEsol": 0.79, "LDA": 0.44, "HSE06": 4.24}, "last_filled_and_first_empty_levels'_shifts_from_the_polar_phase_eV": {"HSE06": [-0.12, -0.07]}, "lowest_sites_found": [{"what": "anion vacancy", "bonded_sites": ["Co", "Zr", "Zr"], "nearest_dopant_A": 2.0, "nearest_vacancy_A": 6.5}, {"what": "anion vacancy", "bonded_sites": ["Co", "Zr", "Zr"], "nearest_dopant_A": 2.0, "nearest_vacancy_A": 6.5}]}, "tetragonal (P4₂/nmc)": {"search": "PET-MAD relaxed 171 starts, of which 171 kept this phase, and r²SCAN+rVV10 refined 11.", "r²SCAN+rVV10": {"a_b_c_A": [5.165, 5.082, 5.077], "volume_per_cation_site_A3": 33.32, "by_element": {"Co": {"coordination": 4.8, "bond_A": 2.07, "bader_charge_e": 1.38}, "Zr": {"coordination": 6.7, "bond_A": 2.152, "bader_charge_e": 2.69}, "O": {"coordination": 3.4, "bond_A": 2.149, "bader_charge_e": -1.35}}, "moment_muB": 6.0, "rms_shift_from_the_pure_phase_A": 0.17, "share_of_Hf_and_Zr_with_eight_bonds_of_those_that_vacancies_allow": 1}, "r²SCAN": {"a_b_c_A": [5.188, 5.095, 5.09]}, "PBEsol": {"a_b_c_A": [5.148, 5.07, 5.066]}, "LDA": {"a_b_c_A": [5.085, 5.029, 5.026]}, "gap_eV": {"r²SCAN+rVV10": 2.31, "r²SCAN": 2.34, "PBEsol": 0.98, "LDA": 0.62, "HSE06": 4.6}, "last_filled_and_first_empty_levels'_shifts_from_the_polar_phase_eV": {"HSE06": [0.11, 0.52]}, "lowest_sites_found": [{"what": "anion vacancy", "bonded_sites": ["Co", "Zr", "Zr", "Zr"], "nearest_dopant_A": 2.1, "nearest_vacancy_A": 5.7}, {"what": "anion vacancy", "bonded_sites": ["Co", "Zr", "Zr", "Zr"], "nearest_dopant_A": 2.1, "nearest_vacancy_A": 5.7}]}, "non-polar orthorhombic (Pbcn)": {"search": "PET-MAD relaxed 395 starts, of which 14 kept this phase, and r²SCAN+rVV10 refined 2.", "not_found": "In r²SCAN+rVV10 it relaxed to a structure nearer to the polar phase. It ended 0.11 Å rms from the pure polar phase, with 0 atoms over 0.7 Å from its sites, and 9% of the way to the monoclinic phase. That end lies at +9.9 meV per formula unit from the polar phase."}}, "r²SCAN+rVV10_structure_of_the_polar_phase": {"cell_A": [[10.503, 0.0, 0.0], [0.0, 10.11, 0.0], [0.0, 0.0, 10.206]], "fractional_positions": {"Co": "0.0338 0.0228 0.0205; 0.2216 0.5285 0.2615", "Zr": "0.0167 0.0093 0.4946; 0.9895 0.2456 0.2455; 0.9838 0.2401 0.7501; 0.0200 0.5106 0.0072; 0.0194 0.5058 0.4941; 0.9858 0.7441 0.2481; 0.9904 0.7336 0.7353; 0.2347 0.0122 0.2514; 0.2269 0.0036 0.7500; 0.2588 0.2341 0.9835; 0.2644 0.2426 0.5006; 0.2335 0.5058 0.7484; 0.2601 0.7439 0.9981; 0.2654 0.7407 0.4961; 0.5150 0.0093 0.0040; 0.5159 0.0047 0.5017; 0.5018 0.2361 0.2620; 0.4857 0.2392 0.7484; 0.5055 0.5071 0.9986; 0.5124 0.5103 0.4972; 0.4774 0.7378 0.2483; 0.4819 0.7416 0.7487; 0.7446 0.0072 0.2460; 0.7370 0.0098 0.7489; 0.7699 0.2402 0.9977; 0.7692 0.2414 0.4999; 0.7337 0.5064 0.2511; 0.7338 0.5081 0.7536; 0.7471 0.7361 0.0083; 0.7645 0.7415 0.5004", "O": "0.1454 0.1582 0.1314; 0.1181 0.1492 0.3765; 0.1332 0.1413 0.6254; 0.1183 0.1474 0.8730; 0.0795 0.4131 0.1775; 0.1844 0.4107 0.4338; 0.0668 0.4081 0.6771; 0.1846 0.4101 0.9292; 0.1238 0.6607 0.1214; 0.1143 0.6525 0.3786; 0.1348 0.6422 0.6233; 0.1113 0.6402 0.8715; 0.0676 0.9189 0.1946; 0.1879 0.9147 0.4318; 0.0650 0.9057 0.6723; 0.1599 0.9010 0.9233; 0.3887 0.1360 0.1255; 0.3709 0.1072 0.3747; 0.3852 0.1049 0.6252; 0.3641 0.0984 0.8748; 0.4309 0.3409 0.4251; 0.3172 0.3375 0.6820; 0.4277 0.3394 0.9291; 0.3775 0.6073 0.1225; 0.3655 0.6078 0.3738; 0.3833 0.6050 0.6241; 0.3610 0.6086 0.8730; 0.3223 0.8534 0.1690; 0.4326 0.8411 0.4261; 0.3159 0.8392 0.6791; 0.4322 0.8442 0.9269; 0.6423 0.1413 0.1280; 0.6233 0.1380 0.3783; 0.6347 0.1445 0.6260; 0.6126 0.1422 0.8784; 0.5525 0.4066 0.1779; 0.6773 0.4031 0.4228; 0.5672 0.4092 0.6795; 0.6821 0.4124 0.9310; 0.6263 0.6383 0.1284; 0.6146 0.6437 0.3756; 0.6349 0.6421 0.6269; 0.6085 0.6424 0.8773; 0.5722 0.9058 0.1755; 0.6854 0.9071 0.4263; 0.5687 0.9068 0.6768; 0.6911 0.9089 0.9285; 0.8918 0.1119 0.1211; 0.8696 0.1072 0.3723; 0.8850 0.1066 0.6214; 0.8619 0.1127 0.8688; 0.8179 0.3429 0.1778; 0.9309 0.3426 0.4249; 0.8158 0.3428 0.6767; 0.9298 0.3524 0.9234; 0.8769 0.6038 0.1245; 0.8635 0.6067 0.3737; 0.8853 0.6022 0.6240; 0.8645 0.6414 0.8765; 0.8236 0.8431 0.1654; 0.9313 0.8409 0.4297; 0.8213 0.8411 0.6829"}}, "run_times": ["one phase's search with PET-MAD, and its r²SCAN+rVV10 relaxations in our DFT code, 20 runs (94 atoms): 1,296 to 6,317 s each on 8 vCPUs (AMD EPYC, Intel Xeon).", "tighter r²SCAN+rVV10 relaxations of the phases in our DFT code, 12 runs (94 atoms): 97 to 342 s each on 8 vCPUs (AMD EPYC, Intel Xeon).", "r²SCAN+rVV10 single points in our DFT code, with a search for lower electronic states and Bader charges (94 atoms): 2,545 s on 16 vCPUs (Intel Xeon).", "the phases, bands and saddle relaxed again in r²SCAN, in our DFT code, with steps from PET-MAD (94 atoms): 12,385 s on 8 vCPUs (Intel Xeon).", "tighter r²SCAN relaxations of the phases in our DFT code (94 atoms): 1,080 s on 8 vCPUs (Intel Xeon).", "r²SCAN single points in our DFT code, with a search for lower electronic states (94 atoms): 3,870 s on 8 vCPUs (Intel Xeon).", "the phases, bands and saddle relaxed again in PBEsol, in our DFT code, with steps from PET-MAD (94 atoms): 4,467 s on 8 vCPUs (Intel Xeon).", "tighter PBEsol relaxations of the phases in our DFT code (94 atoms): 309 s on 8 vCPUs (AMD EPYC).", "PBEsol single points in our DFT code, with a search for lower electronic states (94 atoms): 850 s on 16 vCPUs (AMD EPYC 9755).", "the phases, bands and saddle relaxed again in LDA, in our DFT code, with steps from PET-MAD (94 atoms): 4,630 s on 8 vCPUs (Intel Xeon).", "tighter LDA relaxations of the phases in our DFT code (94 atoms): 264 s on 8 vCPUs (AMD EPYC).", "LDA single points in our DFT code, with a search for lower electronic states (94 atoms): 639 s on 16 vCPUs (Intel Xeon 6975P-C).", "HSE06 single points in our DFT code, with a search for lower electronic states (94 atoms): 194 s on one H100.", "r²SCAN+rVV10 single points in our DFT code, with a search for lower electronic states, 2 runs (94 atoms): 496 to 760 s each on 16 vCPUs (AMD EPYC)."]}